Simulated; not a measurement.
{"molecule": "BH2(OiPr)", "what": "The cross section and rate for the ionisation of isopropoxyborane by electrons, with its polarisability, in the gas", "formula": "C3H9BO", "ligands": {"OiPr": "isopropoxo"}, "about": "Each species is calculated as one molecule in vacuum, in its lowest form found. Molecules are chosen to fill series, and some have never been made.", "series": ["The ions of MH2(OiPr), in the gas", "The ions of B(OiPr)X2, in the gas", "The ions of BH2X, in the gas", "The ions of BHₙ(OiPr), in the gas", "The ions of BH₃₋ₙ(OiPr)ₙ, in the gas"], "method": {"structure": "The lowest form found of the neutral, a singlet, from starts that the learned potential OrbMol-v2 proposed. It was relaxed in ωB97X-D3(BJ), in PySCF.", "cross_section": "The binary-encounter-Bethe (BEB) model of Kim and Rudd (Phys. Rev. A 50, 3954), a formula with no fitted constant, on the binding and kinetic energies of Hartree–Fock orbitals from PySCF 2.15.1. Those are in def2-TZVP. The level with the largest share (90%) of the orbital that ωB97X-D3(BJ)'s ion lacks is moved to ωB97M-V's vertical ionisation energy, as is any that lies above that, and the others keep Hartree–Fock's energies, which are often too deep. The rates depend strongly on those levels, so they're rougher than the peak. It's the total over all the ions that a collision gives, but leaves out excitation followed by autoionisation. Orbitals of like energies are listed together.", "on_G₀W₀'s_levels": "The same sum, on ωB97X-D3(BJ)'s orbitals in that basis, with their binding energies from PySCF's G₀W₀ (density-fitted, by analytic continuation), and with no level moved. Each estimates a band of the photoelectron spectrum, without spin–orbit coupling, though beyond about 20 eV a real band often breaks up into satellites. Levels that DFT puts deeper than 40 eV only keep DFT's energies, and are marked so. A level's make-up is Löwdin's, in the free atoms' orbitals.", "dipole_and_polarisability": "ωB97M-V without its VV10 term, in PySCF, with all electrons in x2c-TZVPPall and diffuse functions. The polarisability is the electronic part alone, from the dipole in small static fields."}, "checks_against_measurements": ["On 13 measured peak cross sections of main-group molecules (etchants, CO2 and halides of Si, Ga, Ge and Sn), BEB on Hartree–Fock's levels is off by a mean of 1.54 Å² (20.6%), and it misses the limits that were set beforehand (20% in values, 50% in their differences, and 85% of those with the right sign). Its mean signed error is -9.8%, and its largest is 3.71 Å². Its differences between related molecules are 38% off, and 10 of the 11 that are clearly not zero have the right sign. On those 13, BEB on G₀W₀'s levels is off by 22.7%, and misses the limits too. On 7 more (alcohols, oxides of nitrogen and C2H2), which are too few to judge, the two are off by 12.5% and 20.6%, or 16.1% and 19.5% with a rough value for SiMe4.", "The rates, and the cross sections away from the peak, aren't checked.", "On 240 measured photoelectron bands up to 20 eV, of 50 small closed-shell molecules with no metal (matched in order), G₀W₀ is off by a mean of 0.24 eV (1.6%) and at most 1.0 eV, which passes the limit of 3% that was set beforehand. On 58 measured first bands of closed shells, many with heavy atoms, G₀W₀ is off by a mean of 0.15 eV (1.3%) and at most 0.5 eV, which passes the limit of 3% that was set beforehand. Radicals' aren't checked.", "On 16 measured polarisabilities (of hydrides, halides, three metallocenes and OsO4), ωB97M-V is off by a mean of 0.31 Å³ (3.6%), which passes the limit of 6% that was set beforehand, as do its trends. It had no case like this one, so this counts as unchecked."], "vertical_ionisation_energy_eV": {"ωB97M-V": 11.0, "PBE0-D3(BJ)": 10.75, "r²SCAN-D4": 10.5, "B2GP-PLYP-D3(BJ)": 11.16, "CCSD(T)": 11.24}, "Hartree–Fock_orbitals_[binding_eV,kinetic_eV,electrons]": [[12.2, 33.9, 2, "moved to the ionisation energy"], [12.6, 46.8, 2], [13.0, 34.4, 2], [14.1, 34.3, 2], [14.7, 34.3, 2], [14.8, 27.5, 2], [15.5, 34.2, 2], [16.6, 26.8, 2], [16.6, 37.7, 2], [17.2, 34.1, 2], [20.1, 38.8, 2], [22.3, 41.9, 2], [25.6, 35.2, 2], [28.7, 39.9, 2], [37.4, 70.0, 2], [207.1, 296.7, 2], [306.0, 435.9, 6], [559.6, 794.4, 2]], "BEB_cross_section_Å²": {"12 eV": 0.101, "15 eV": 0.775, "20 eV": 3.14, "30 eV": 7.06, "50 eV": 10.5, "70 eV": 11.4, "100 eV": 11.3, "200 eV": 9.14, "500 eV": 5.43, "1000 eV": 3.31}, "its_peak": {"eV": 80, "Å²": 11.5}, "BEB_rate_coefficient_for_Maxwellian_electrons_m³_per_s": {"kT = 2 eV": {"value": 1.2e-16, "with_the_methods'_highest_and_lowest_ionisation_energies": [1.1e-16, 1.4e-16]}, "kT = 3 eV": {"value": 1.3e-15, "with_the_methods'_highest_and_lowest_ionisation_energies": [1.3e-15, 1.4e-15]}, "kT = 5 eV": {"value": 1.1e-14, "with_the_methods'_highest_and_lowest_ionisation_energies": [1.1e-14, 1.1e-14]}, "kT = 10 eV": {"value": 6.8e-14, "with_the_methods'_highest_and_lowest_ionisation_energies": [6.7e-14, 7e-14]}}, "on_G₀W₀'s_levels": {"G₀W₀_levels_[binding_eV,kinetic_eV,electrons,make-up]": [[11.4, 39.0, 2, "39% H 1s, 33% O 2p"], [11.7, 49.4, 2, "42% O 2p, 39% C 2p"], [12.3, 34.7, 2, "42% C 2p, 39% H 1s"], [13.3, 34.7, 2, "50% C 2p, 33% H 1s"], [13.9, 36.3, 2, "34% H 1s, 34% C 2p"], [14.2, 28.0, 2, "59% C 2p, 36% H 1s"], [14.4, 33.6, 2, "32% C 2p, 28% H 1s"], [15.4, 36.3, 2, "52% C 2p, 26% O 2p"], [15.6, 27.5, 2, "40% H 1s, 21% C 2p"], [16.0, 32.8, 2, "56% C 2p"], [18.4, 37.1, 2, "35% C 2p, 26% O 2p"], [20.2, 43.8, 2, "26% O 2p, 25% C 2s"], [22.8, 36.1, 2, "48% C 2s, 32% H 1s"], [25.2, 41.5, 2, "54% C 2s, 21% H 1s"], [31.9, 70.2, 2, "62% O 2s"], [186.6, 296.1, 2, "99% B 1s", "DFT's"], [280.1, 435.5, 6, "99% C 1s", "DFT's"], [523.4, 793.8, 2, "100% O 1s", "DFT's"]], "BEB_cross_section_Å²": {"12 eV": 0.0695, "15 eV": 1.0, "20 eV": 3.77, "30 eV": 8.07, "50 eV": 11.7, "70 eV": 12.6, "100 eV": 12.4, "200 eV": 9.92, "500 eV": 5.86, "1000 eV": 3.56}, "its_peak": {"eV": 78, "Å²": 12.6}, "BEB_rate_coefficient_for_Maxwellian_electrons_m³_per_s": {"kT = 2 eV": 1.4e-16, "kT = 3 eV": 1.6e-15, "kT = 5 eV": 1.3e-14, "kT = 10 eV": 7.8e-14}, "agreement": "Its first level, at 11.44 eV, is 4% above ωB97M-V's vertical ionisation energy. Its peak is 10% above that on Hartree–Fock's levels, and its rate at kT = 3 eV is 20% above theirs."}, "in_ωB97M-V": {"dipole_moment_D": 1.84, "mean_polarisability_Å³": 8.76}, "atoms_in_ωB97X-D3(BJ)_Å": "B 0.000 0.000 0.000; H 0.554 -0.599 -0.881; H -0.939 -0.459 0.603; C -0.640 3.310 0.711; C -0.112 2.029 1.341; C 0.953 2.282 2.397; O 0.469 1.222 0.300; H -1.095 3.955 1.479; H -1.402 3.084 -0.050; H 0.180 3.864 0.228; H -0.949 1.463 1.787; H 1.812 2.811 1.955; H 0.546 2.898 3.214; H 1.312 1.333 2.823", "run_times": ["ωB97X-D3(BJ) relaxations of a neutral species, with its vibrations, and its single points in four functionals and with spin–orbit coupling, and its ions at that structure, its Hartree–Fock orbitals and its dipole in small fields, in PySCF (14 atoms): 311 s on 4 vCPUs (AMD EPYC).", "ωB97X-D3(BJ) single points of a neutral and its cation, with the neutral's Hartree–Fock orbitals and G0W0 levels, in PySCF (14 atoms): 34 s on 4 vCPUs (AMD EPYC)."]}